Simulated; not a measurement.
{"formula": "ScMoF6", "space_group": "Fm-3m", "property": "surface energy and band edges", "of": {"face": "(1 1 1)", "terminations": ["half a plane of F, with half a plane of Sc at 1.16 Å, half a plane of F at 2.32 Å and Mo at 3.51 Å beneath it as cut", "half a plane of F, with half a plane of Sc at 1.16 Å, half a plane of F at 2.32 Å and Mo at 3.51 Å beneath it as cut"]}, "method": {"name": "r²SCAN+U (U = 2.7 eV on Mo) on a slab", "program": "dft"}, "notes": ["Those differ slightly, which adds to the error of any difference between the runs, and can by itself fail a check.", "The cut isn't flat, but goes round some atoms.", "The cut breaks 10.5 Mo–F (2.06 Å) bonds per nm², for the two new faces together.", "The slab's two sides end in the same planes, but their atoms may lie differently, so its energy and stress are their means, and any pair of numbers has one for each.", "With a U, the d or f electrons at a face may have several states, and no other was sought.", "The slab is bare and stoichiometric. A learned potential (PET-OMat) chose its cut and starting positions, from which r²SCAN+U relaxed it, with its middle held.", "The remaining notes are on the crystal's structure and ground state.", "The gap in r²SCAN+U may be too narrow, but a U on Mo or W can also open a gap in a crystal that is really a metal.", "r²SCAN+U can choose the wrong magnetic order, or give one to a crystal that really has none."], "caution": "Some of these results are doubtful; see the notes after them.", "structure": {"cell": {"a": 8.139}, "sites": [["Sc", "4a", 0, 0, 0], ["Mo", "4b", 0.5, 0.5, 0.5], ["F", "24e", 0.2471, 0, 0]], "relaxed_in": "r²SCAN+U (U = 2.7 eV on Mo)", "starting_structure": "a calculated one, made by putting other elements into a structure from the Materials Project or the Crystallography Open Database and relaxing it with the learned potential PET-OMat", "slab": {"atoms": 48, "thickness_A": 14.1, "surface_cell": {"a": 5.75, "b": 9.97, "gamma": 90.0}}}, "values": {"mean_surface_energy_J_per_m2": null, "ionisation_energy_eV": null, "electron_affinity_eV": null}, "ground_state": {"method": "r²SCAN+U", "program": "dft", "energy_above_hull_meV_per_atom": 6, "magnetic_order": "antiferromagnetic"}, "notes_on_the_results": {"notes": ["More than 3.5 Å below the face, neighbouring atoms move 1.0 Å against each other as the slab relaxes, so it may no longer be a piece of this crystal. So its figures are unreliable, and none is given as a value."], "on_the_method": {"known_error": "None applies, since it gives no value."}}, "run_times": {"this_property": ["The learned potential PET-OMat, first guess at the structure, which DFT may not use (16 atoms): 12 s on 4 vCPUs (AMD EPYC).", "The learned potential PET-OMat, screening and relaxations of candidate slabs, 3 runs (at most 96 atoms): from 90 s (1 face) to 7.7 min (8 faces) on 16 vCPUs (AMD EPYC), summing to 12 min.", "r²SCAN+U relaxation in a fixed cell, 5 runs (spin-polarised, cell with vacuum): from 23 s (32 atoms, 9 k-points, 5 steps) to 47 s (48 atoms, 6 k-points, 6 steps) on 16 vCPUs (AMD EPYC), summing to 3.2 min.", "r²SCAN+U single point, 6 runs (spin-polarised, cell with vacuum): from 16 s (32 atoms, 16 k-points) to 51 s (48 atoms, 12 k-points) on 16 vCPUs (AMD EPYC), summing to 2.8 min.", "r²SCAN+U single point, 4 runs (spin-polarised): from 9 s (16 atoms, 48 k-points) to 34 s (32 atoms, 9 k-points, cell with vacuum) on 4 vCPUs (AMD EPYC), summing to 71 s.", "r²SCAN+U single point with band energies, 2 runs (48 atoms, spin-polarised, cell with vacuum): 40 s (16 k-points, bands at 17 k-points) and 66 s (12 k-points, bands at 22 k-points) on 16 vCPUs (AMD EPYC).", "r²SCAN+U single point with band energies (16 atoms, 32 k-points, bands at 1 k-point, spin-polarised): 11 s on 4 vCPUs (Intel Xeon).", "HSE06 single point (16 atoms, 32 k-points, spin-polarised): 15 s on 16 vCPUs (AMD EPYC).", "PBEsol+U single point (16 atoms, 8 k-points, spin-polarised): 6 s on 4 vCPUs (AMD EPYC).", "HSE06 single point (16 atoms, 32 k-points, spin-polarised): 73 s on 16 vCPUs (AMD EPYC).", "HSE06 single point, 2 runs (32 atoms, spin-polarised, cell with vacuum): 56 s (9 k-points) and 82 s (6 k-points) on 16 vCPUs (AMD EPYC).", "Together these used 6.4 vCPU-hours.", "These runs were for 3 cuts of its faces together."]}}